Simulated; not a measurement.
{"formula": "BaIr2In9", "space_group": "P6/mmm", "property": "optical response and colour of a metal", "method": {"name": "r²SCAN", "program": "dft", "known_error": "In our tests on 21 metals, its reflectance near 633 nm missed the measured one by 4 percentage points in the median, but by 19 to 28 in copper, TiN and AuAl₂, and in an earlier test by 38 in VN."}, "notes": ["The spectrum is that of independent particles, without local fields or spin–orbit coupling. The free electrons' damping isn't calculated, but taken as 0.1 eV. The transitions between bands are smeared by 0.1 eV, and their lifetimes, which would smooth peaks and dips, are left out.", "A reflectance is a flat surface's at normal incidence, and the colour is that of its mirror reflection in daylight. They and ε are means over polarisations. The film is free-standing and has that mean ε, and the sunlight is AM1.5G. The sphere is far smaller than the wavelength, and a value for a range is a mean over photon energy.", "The lowest plasmon is taken as the first energy at which ε₁ rises through zero with an ε₂ under 2, or under 5 if that zero is sharp. The strongest peak of energy loss can lie far higher. Over 8 eV ε₁ often grazes zero, so the plasmon can be many eV wide, and another zero could have counted. Its energy hasn't been tested against measurement."], "values": {"unscreened_plasma_energy_of_free_electrons_eV": 2.82, "least_unscreened_plasma_energy_over_polarisations_eV": 2.54, "polarisation_of_plasmon_and_onset": "along c", "lowest_plasmon_eV": 12.14, "interband_onset_eV": null, "reflectance_percent": {"450 nm": 60, "550 nm": 62, "633 nm": 62, "650 nm": 63}, "permittivity_at_633_nm": {"ε1": -6.4, "ε2": 29}, "interband_ε2": {"0.5 eV": 11, "0.75 eV": 15, "1 eV": 26, "1.25 eV": 36, "1.5 eV": 51, "2 eV": 28, "3 eV": 13, "5 eV": 7.7}, "plasmonic_quality_−ε1/ε2_at_633_nm": 0.22, "colour_CIELAB": {"L*": 83, "a*": 0, "b*": 2, "C*": 2}, "sunlight_absorbed_by_an_opaque_piece_percent": 40, "daylight_through_a_10_nm_film_percent": 17, "width_of_hyperbolic_range_eV": 0.0, "absorption_of_a_small_sphere_in_water_um2_per_um3": {"400 to 700 nm": 13, "700 to 1350 nm": 2.5}, "mean_interband_ε2_from_800_to_2500_nm": 28}, "structure": {"cell": {"a": 8.92, "c": 4.33}, "sites": [["Ba", "1a", 0, 0, 0], ["Ir", "2c", "1/3", "2/3", 0], ["In", "3f", 0.5, 0, 0], ["In", "6m", 0.2075, 0.415, 0.5]], "relaxed_in": "r²SCAN", "starting_structure": "a measured one from the Crystallography Open Database"}, "ground_state": {"method": "r²SCAN", "program": "dft", "energy_above_hull_meV_per_atom": 0, "magnetic_order": "none"}, "notes_on_the_results": {"notes": ["The free electrons' plasma energy is 2.82 eV (2.5 across c and 3.3 along c). The plasmon is given for light polarised along c, where the crystal conducts best. That polarisation's ε₁ first rises through zero at 0.55 eV, but with an ε₂ of 12 that is too damped to count as a plasmon. The lowest zero that is sharp, or has little loss, is the plasmon at 12.14 eV.", "Up to 8 eV, the mean ε₂ of the transitions between bands has a local peak of 52 at 1.6 eV. For light polarised along c, the ε₂ of the transitions between bands is already over 1 at 0.3 eV, the lowest energy that is looked at, so no onset is given. A clear window, in which it stays under 1 just above the plasmon, is looked for only where the plasmon lies under 5 eV.", "At 633 nm, by axis, ε is −11 + 34i across c and 2.9 + 19i along c. Depending on the polarisation, it reflects 68% across c and 50% along c, a contrast of 18 points.", "The absorption of a small sphere of it in water has no strong, clear peak between 0.5 and 5 eV, but rises to 70 μm² per μm³ by 5 eV. The sphere's plasmon needs ε₁ near −3.5 and a small ε₂.", "From 1.86 eV to 2.56 eV, ε₁ is negative for one polarisation and positive for another, and that is the widest of several such stretches. But to count as hyperbolic it has to be larger in size than ε₂ in both, and no such range is 0.05 eV wide. Within that stretch it comes nearest at 2.08 eV, where ε is −10 + 30i across c and 5.7 + 20i along c."]}, "run_times": {"this_property": ["r²SCAN single point with independent-particle optics (12 atoms, 250 k-points, 98 empty bands): 24 min on 4 vCPUs (AMD EPYC)."]}}